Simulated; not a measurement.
{"material": "amorphous SiO₂/largely crystalline HfO₂ with an oxide layer of 50% B and 50% P", "family": "dipole layers between amorphous silica and largely crystalline hafnia", "design": {"dopant": "P", "codopant": "B", "share": 50}, "added_cations_1e14_per_cm2": {"B": 3.63, "P": 3.63}, "method": "Learned potentials made this structure. NEP89 quenched the two films, and PET-MAD relaxed them, and then, with every mass set to 25 u, melted the middle of the stack at 5000 K, held it at 3200 K for 4.5 ps, cooled it to 1400 K in 9 ps and then to 100 K, and relaxed it. r²SCAN at 500 eV (PAW, Γ point, dipole correction) then relaxed it for up to 12 steps, towards 0.12 eV/Å. Atoms tagged 0 stayed where the potentials put them, and those tagged 2 moved as one body. The undoped stacks' and crystalline oxides' values were calculated beforehand in the DFT code, with the same PAW files. A threshold shift is the vacuum step of a blank, which is the same stack with a layer of HfO₂, less this stack's. In trials with P alone, no chain of bonds joined the silica to the hafnia in 3 of 16 cells. The shift of such a cell is that of two separate faces with the oxide between them, and not of a bonded gate stack.", "check_against_measurements": "This method missed its check: for six elements, differences between mean shifts were 0.32 V off, where 0.25 was allowed and predicting no change gives 0.44. That supports a large change's direction, and not its size. The other quantities are unchecked. No measured shift was compared for B. No measured shift was compared for P.", "limits": "There is no silicon channel, gate metal or fixed charge, and the layer was put at the interface by hand. The potentials have no explicit long-range electrostatics. PET-MAD's energies favour large dipoles more than r²SCAN's do, so it probably exaggerates differences between layers. The slab's free faces can set its gap. The melt's height is fixed by an assumed volume for each oxide, which the added thickness mostly repeats.", "note": "This is one small glass. Its step scatters from glass to glass by 0.6 to 1.2 V, depending on the layer, so only the mean of many is a prediction. A state's shares are as the DFT code divides it among the atoms, and another division would give other shares.", "zero_of_the_shifts": "The blank only adds HfO₂ to HfO₂, which should shift nothing, yet its vacuum step lies 0.26 ± 0.05 V from that of the stack with no layer, for an unknown cause. So the zero of these shifts is unsure by about that much, and those from the blank were mostly more negative than the measured ones.", "threshold_shift_of_all_cells_V": {"mean": -0.343, "standard_error": 0.113, "cells": 126, "mean_from_the_stack_with_no_layer": -0.078}, "r2SCAN": {"vacuum_step_hafnia_less_silica_eV": -1.885, "slab_gap_eV": 3.189, "highest_filled_state_shares": {"Si": 0.01, "O": 0.95, "Hf": 0.0, "B": 0.0, "P": 0.03}, "lowest_empty_state_shares": {"Si": 0.0, "O": 0.4, "Hf": 0.6, "B": 0.0, "P": 0.0}, "threshold_shift_V": 0.725, "largest_force_left_eV_per_angstrom": 0.085, "dopants": {"B": {"effective_coordination_number": 2.95, "oxygen_bond_angstrom": 1.372, "share_of_its_oxygens_on_Si": 0.42, "share_of_its_oxygens_on_Hf": 0.58}, "P": {"effective_coordination_number": 3.9, "oxygen_bond_angstrom": 1.538, "share_of_its_oxygens_on_Si": 0.19, "share_of_its_oxygens_on_Hf": 0.75}}, "Si_O_Si_bridges": 42, "oxygens_on_one_Si": 12, "O_O_bonds": 0}, "structure_from_the_learned_potentials": {"cell_angstrom": [10.5, 10.5, 30.0], "elements": "Si Si O O Si O Si O Si Si O O O O O O Si O O Si O O Si O O O O O Si O O O O Si O O Si Si O O Si O Si Si O O Si Si O O O O O O Si O O O O O O O Si O O Si O Si Si O O Si O O O O O O Hf O Hf O O O Hf O O O O O O O Hf O O Hf O O O Hf O Hf Hf Hf Hf O Hf O Hf Hf O Hf O O O O O Hf O O Hf Hf O O Hf Hf O O O O O O O O O Hf Hf O O O Hf O Hf Hf B B O B O O O O B O O P O O O O P O O O P O O P", "tags": "010100001110000111011110010011111110011000011100010101100011100111101110222111122111211111221222111121221221211221212112212121111211122211211112111111111111111111111111", "positions_angstrom": [[4.026, 0.804, 6.235], [7.696, 4.047, 11.787], [7.85, 9.579, 5.389], [7.368, 7.013, 9.947], [6.425, 9.243, 6.146], [7.815, 1.216, 8.602], [9.622, 6.257, 6.064], [5.628, 2.714, 8.882], [4.232, 7.418, 11.005], [2.803, 2.675, 10.936], [9.284, 3.957, 12.181], [0.784, 2.546, 5.544], [5.471, 4.987, 5.595], [0.204, 5.222, 5.363], [9.85, 6.064, 7.683], [4.755, 7.249, 9.431], [6.944, 2.124, 9.618], [1.769, 9.546, 9.057], [6.724, 6.075, 7.656], [6.139, 6.42, 9.112], [10.437, 4.357, 9.802], [2.317, 1.573, 9.818], [10.461, 3.443, 11.159], [9.876, 7.841, 5.717], [8.093, 5.905, 5.554], [3.394, 3.618, 16.088], [2.8, 4.302, 5.483], [1.184, 4.244, 7.556], [7.143, 7.107, 11.562], [6.529, 3.148, 12.544], [1.372, 6.631, 9.101], [4.012, 2.121, 11.893], [1.559, 6.521, 17.186], [4.712, 3.997, 9.141], [5.718, 5.032, 9.823], [3.598, 0.368, 7.768], [8.024, 10.09, 8.512], [1.513, 8.137, 9.846], [5.654, 7.779, 11.774], [4.524, 2.376, 6.079], [1.084, 0.961, 5.847], [5.212, 10.276, 5.762], [9.383, 9.387, 5.958], [7.213, 8.555, 15.941], [10.068, 1.838, 10.975], [3.455, 3.883, 10.108], [1.238, 4.073, 5.944], [2.177, 0.593, 8.557], [4.113, 4.438, 7.736], [5.738, 0.702, 13.237], [6.049, 7.687, 5.748], [2.847, 8.222, 10.822], [2.629, 0.649, 5.366], [8.287, 9.541, 9.975], [5.611, 1.866, 12.12], [6.734, 9.429, 7.749], [9.28, 9.691, 7.564], [1.032, 0.646, 7.435], [7.734, 3.385, 10.271], [1.516, 3.326, 11.642], [0.092, 8.346, 10.616], [10.432, 10.447, 5.265], [4.257, 4.004, 6.178], [6.881, 1.344, 15.396], [7.256, 5.579, 12.099], [9.251, 9.023, 11.17], [8.348, 8.032, 12.099], [0.467, 5.274, 8.576], [0.956, 0.428, 14.394], [8.681, 7.902, 15.817], [9.599, 10.287, 12.097], [6.55, 6.152, 6.062], [5.445, 9.749, 23.923], [7.911, 8.33, 22.58], [2.896, 9.873, 24.036], [5.132, 7.802, 18.259], [2.513, 2.045, 18.294], [0.114, 1.044, 22.001], [10.039, 6.317, 16.71], [10.418, 9.9, 24.079], [9.747, 1.326, 23.726], [0.704, 6.643, 20.502], [0.154, 8.344, 22.066], [3.693, 6.291, 12.093], [9.514, 4.664, 23.593], [9.889, 8.044, 18.299], [7.626, 9.723, 17.032], [8.432, 6.581, 20.819], [5.747, 9.834, 20.474], [1.563, 2.894, 20.314], [3.007, 6.53, 23.964], [7.935, 4.478, 22.409], [5.254, 1.162, 19.774], [0.511, 2.989, 23.872], [8.38, 6.356, 24.054], [6.667, 9.934, 22.353], [0.953, 10.029, 20.125], [1.424, 10.027, 17.642], [5.397, 5.034, 21.835], [3.412, 1.77, 16.521], [5.475, 1.274, 22.117], [1.888, 6.096, 18.999], [4.15, 8.212, 23.474], [1.84, 2.985, 22.347], [4.391, 8.332, 19.947], [2.663, 8.239, 22.06], [1.552, 9.936, 22.43], [7.392, 4.595, 19.497], [4.202, 1.026, 23.727], [9.395, 1.021, 20.003], [0.158, 4.704, 21.975], [9.572, 8.005, 23.631], [0.32, 6.416, 23.935], [5.343, 7.909, 21.796], [2.74, 4.777, 22.119], [7.257, 1.354, 19.498], [5.728, 1.716, 24.735], [4.857, 4.723, 19.801], [10.403, 5.166, 18.59], [8.598, 2.936, 24.435], [6.876, 6.304, 22.536], [9.402, 4.773, 20.262], [7.986, 0.846, 23.005], [9.392, 0.756, 18.024], [4.27, 4.913, 23.628], [2.489, 5.329, 15.691], [6.057, 7.486, 16.148], [2.383, 8.222, 19.141], [5.303, 1.345, 17.774], [3.426, 2.99, 23.797], [3.978, 6.466, 16.575], [5.686, 4.786, 17.896], [7.652, 3.267, 17.333], [5.499, 6.742, 23.91], [2.68, 1.121, 22.205], [1.634, 6.44, 22.365], [7.36, 1.283, 17.428], [8.618, 9.794, 20.611], [5.958, 4.269, 24.414], [4.562, 2.905, 20.298], [9.861, 9.529, 16.781], [3.719, 6.378, 20.087], [9.573, 8.095, 20.246], [6.787, 2.783, 23.495], [2.313, 3.026, 19.195], [1.4, 8.265, 14.58], [9.23, 2.863, 20.513], [5.003, 7.204, 16.987], [1.998, 1.241, 15.293], [2.206, 7.145, 14.166], [3.406, 10.274, 19.43], [6.629, 9.454, 14.662], [10.275, 0.962, 12.016], [10.096, 0.201, 15.244], [1.591, 9.459, 13.967], [2.327, 6.085, 12.87], [4.594, 0.333, 15.408], [8.052, 5.689, 17.282], [2.889, 4.314, 18.931], [1.118, 6.149, 12.047], [5.938, 0.353, 14.725], [6.314, 1.216, 10.814], [0.555, 8.118, 15.631], [2.685, 4.866, 13.724], [1.986, 9.717, 18.996], [0.646, 1.254, 13.024], [0.433, 5.087, 15.558], [7.22, 4.607, 17.937]]}, "structure_after_r2SCAN": {"cell_angstrom": [10.5, 10.5, 30.0], "elements": "Si Si O O Si O Si O Si Si O O O O O O Si O O Si O O Si O O O O O Si O O O O Si O O Si Si O O Si O Si Si O O Si Si O O O O O O Si O O O O O O O Si O O Si O Si Si O O Si O O O O O O Hf O Hf O O O Hf O O O O O O O Hf O O Hf O O O Hf O Hf Hf Hf Hf O Hf O Hf Hf O Hf O O O O O Hf O O Hf Hf O O Hf Hf O O O O O O O O O Hf Hf O O O Hf O Hf Hf B B O B O O O O B O O P O O O O P O O O P O O P", "tags": "010100001110000111011110010011111110011000011100010101100011100111101110222111122111211111221222111121221221211221212112212121111211122211211112111111111111111111111111", "positions_angstrom": [[4.026, 0.804, 6.235], [7.716, 4.002, 11.805], [7.85, 9.579, 5.389], [7.378, 6.963, 9.952], [6.425, 9.243, 6.146], [7.815, 1.216, 8.602], [9.622, 6.257, 6.064], [5.628, 2.714, 8.882], [4.245, 7.386, 10.968], [2.842, 2.602, 10.976], [9.309, 3.934, 12.188], [0.784, 2.546, 5.544], [5.471, 4.987, 5.595], [0.204, 5.222, 5.363], [9.85, 6.064, 7.683], [4.77, 7.261, 9.401], [6.94, 2.118, 9.614], [1.781, 9.536, 9.063], [6.724, 6.075, 7.656], [6.142, 6.405, 9.105], [10.485, 4.322, 9.815], [2.329, 1.532, 9.844], [10.5, 3.406, 11.18], [9.876, 7.841, 5.717], [8.093, 5.905, 5.554], [3.457, 3.224, 16.022], [2.8, 4.302, 5.483], [1.184, 4.244, 7.556], [7.145, 7.056, 11.561], [6.583, 3.063, 12.576], [1.373, 6.623, 9.105], [4.062, 2.029, 11.93], [1.663, 6.028, 17.14], [4.7, 3.984, 9.144], [5.69, 5.034, 9.828], [3.598, 0.368, 7.768], [8.024, 10.09, 8.512], [1.516, 8.128, 9.848], [5.656, 7.74, 11.761], [4.524, 2.376, 6.079], [1.084, 0.961, 5.847], [5.212, 10.276, 5.762], [9.383, 9.387, 5.958], [7.32, 8.216, 15.815], [10.094, 1.794, 11.06], [3.473, 3.815, 10.138], [1.238, 4.073, 5.944], [2.177, 0.593, 8.557], [4.113, 4.438, 7.736], [5.884, 0.566, 13.21], [6.049, 7.687, 5.748], [2.851, 8.181, 10.836], [2.629, 0.649, 5.366], [8.292, 9.514, 9.969], [5.669, 1.778, 12.136], [6.734, 9.429, 7.749], [9.28, 9.691, 7.564], [1.032, 0.646, 7.435], [7.732, 3.37, 10.282], [1.546, 3.234, 11.688], [0.106, 8.326, 10.64], [10.432, 10.447, 5.265], [4.257, 4.004, 6.178], [7.019, 1.023, 15.402], [7.251, 5.53, 12.115], [9.242, 8.988, 11.17], [8.35, 7.979, 12.092], [0.467, 5.274, 8.576], [1.005, 0.118, 14.375], [8.775, 7.517, 15.733], [9.566, 10.239, 12.123], [6.55, 6.152, 6.062], [5.516, 9.213, 23.905], [7.981, 7.794, 22.562], [2.966, 9.337, 24.018], [5.278, 7.322, 18.207], [2.679, 1.553, 18.266], [0.178, 0.532, 21.978], [10.134, 5.89, 16.641], [10.489, 9.364, 24.061], [9.817, 0.79, 23.708], [0.817, 6.116, 20.457], [0.236, 7.79, 22.06], [3.748, 6.183, 11.992], [9.584, 4.127, 23.575], [9.998, 7.576, 18.247], [7.734, 9.338, 16.952], [8.559, 6.088, 20.815], [5.849, 9.309, 20.452], [1.669, 2.349, 20.29], [3.077, 5.994, 23.946], [8.005, 3.942, 22.391], [5.344, 0.643, 19.749], [0.581, 2.453, 23.854], [8.45, 5.82, 24.036], [6.737, 9.398, 22.335], [1.061, 9.45, 20.136], [1.519, 9.564, 17.66], [5.469, 4.491, 21.824], [3.543, 1.377, 16.469], [5.545, 0.738, 22.099], [1.994, 5.588, 18.946], [4.22, 7.676, 23.456], [1.91, 2.449, 22.329], [4.51, 7.812, 19.895], [2.733, 7.703, 22.042], [1.622, 9.4, 22.412], [7.461, 4.192, 19.476], [4.272, 0.49, 23.709], [9.456, 0.527, 20.008], [0.231, 4.193, 21.954], [9.642, 7.469, 23.613], [0.39, 5.88, 23.917], [5.416, 7.377, 21.778], [2.811, 4.241, 22.101], [7.351, 0.848, 19.508], [5.798, 1.18, 24.717], [4.977, 4.209, 19.77], [10.495, 4.675, 18.536], [8.668, 2.4, 24.417], [6.946, 5.768, 22.518], [9.506, 4.29, 20.22], [8.056, 0.31, 22.987], [9.499, 0.308, 18.042], [4.34, 4.377, 23.61], [2.609, 4.955, 15.584], [6.119, 7.199, 16.026], [2.506, 7.703, 19.082], [5.427, 0.889, 17.757], [3.497, 2.454, 23.779], [4.111, 6.05, 16.491], [5.78, 4.304, 17.837], [7.814, 2.842, 17.364], [5.569, 6.206, 23.892], [2.75, 0.585, 22.187], [1.704, 5.904, 22.348], [7.479, 0.864, 17.425], [8.728, 9.262, 20.598], [6.029, 3.733, 24.396], [4.675, 2.394, 20.269], [9.969, 9.12, 16.758], [3.848, 5.867, 20.034], [9.702, 7.592, 20.199], [6.858, 2.247, 23.477], [2.433, 2.512, 19.181], [1.492, 7.961, 14.561], [9.308, 2.387, 20.47], [5.124, 6.811, 16.898], [2.091, 0.835, 15.314], [2.341, 6.886, 14.156], [3.5, 9.761, 19.436], [6.776, 9.176, 14.548], [10.305, 0.879, 12.063], [10.172, -0.148, 15.26], [1.597, 9.146, 13.907], [2.441, 5.902, 12.818], [4.733, 0.004, 15.324], [8.129, 5.277, 17.244], [2.986, 3.807, 18.944], [1.189, 5.973, 12.07], [6.086, 0.077, 14.656], [6.335, 1.177, 10.794], [0.686, 7.768, 15.637], [2.87, 4.651, 13.6], [2.095, 9.199, 18.988], [0.73, 1.049, 13.063], [0.537, 4.736, 15.426], [7.317, 4.184, 17.905]]}, "run_times": ["melt and quench of 2 cells with the learned potential PET-MAD, 64 runs (168 atoms): 2,124 to 6,098 s each on 4 vCPUs (AMD EPYC, Intel Xeon).", "r²SCAN relaxation, 128 runs (168 atoms): 118 to 1,279 s each on 16 vCPUs (AMD EPYC, Intel Xeon).", "HSE06 single point, 4 runs (168 atoms): 417 to 1,063 s each on 16 vCPUs (AMD EPYC, Intel Xeon)."]}